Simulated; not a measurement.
{"formula": "CsBi2Cl7", "space_group": "Cmmm", "property": "effective masses", "method": {"name": "r²SCAN+rVV10 without spin–orbit coupling or phonons, as the bare bands' conductivity masses, averaged over each edge's carriers at 300 K", "program": "The DFT code and BoltzTraP2 26.3.1", "known_error": "Without spin–orbit coupling, masses in compounds of Tl, Pb, Bi, Po or At can be far off, and in our tests on two lead chalcogenides were about four times the measured ones or more."}, "notes": ["A carrier's mass is the harmonic mean over directions.", "The distance to the next band is the least at one k-point, among the states within 0.1 eV of the edge.", "Spin–orbit coupling on its heavy atoms can change the masses markedly.", "Coordinates of k are in the reciprocal axes of the conventional cell.", "The remaining notes are on the crystal's structure and ground state.", "Without spin–orbit coupling, the gap in r²SCAN+rVV10 of a compound of Pb, Bi or Po can be far wider than the real one, as it is in PbTe and Bi₂Te₃.", "With spin–orbit coupling a gap in r²SCAN+rVV10 is usually too narrow, so it needn't be nearer the real one than the gap without."], "caution": "The crystal's structure or ground state is in some doubt; see the notes after the results.", "structure": {"cell": {"a": 8.629, "b": 13.801, "c": 5.39}, "sites": [["Cs", "2a", 0, 0, 0], ["Bi", "4j", 0, 0.2996, 0.5], ["Cl", "2c", 0.5, 0, 0.5], ["Cl", "4i", 0, 0.2826, 0], ["Cl", "8q", 0.1878, 0.137, 0.5]], "relaxed_in": "r²SCAN+rVV10", "starting_structure": "a calculated one from the Alexandria database"}, "values": {"electron_mass_mₑ": 0.25, "electron_masses_by_direction_mₑ": {"along c": 0.096, "along a": 1.3, "along b": 1.8}, "electron_density_of_states_mass_mₑ": 0.58, "effective_density_of_conduction_states_at_300_K_per_cm3": 1.1e+19, "conduction_bottom_at": "zone-boundary point k = (0, 0, 0.5)", "distance_to_the_next_conduction_band_eV": 0.54, "hole_mass_mₑ": 0.54, "hole_masses_by_direction_mₑ": {"along c": 0.41, "along a": 0.61, "along b": 0.69}, "hole_density_of_states_mass_mₑ": 0.81, "effective_density_of_valence_states_at_300_K_per_cm3": 1.8e+19, "valence_top_at": "zone-boundary point k = (0.5, 0.5, 0.5)", "distance_to_the_next_valence_band_eV": 0.34}, "ground_state": {"method": "r²SCAN+rVV10", "program": "dft", "energy_above_hull_meV_per_atom": 47, "magnetic_order": "none"}, "notes_on_the_results": {"notes": ["The remaining notes are on the crystal's structure and ground state.", "The crystal lies 47 meV per atom above another structure of this formula, one built by analogy with a form of CsSm₂Cl₇, in space group Pnma."]}, "run_times": {"this_property": ["r²SCAN+rVV10 single point with band energies (10 atoms, 32 k-points, bands at 36 k-points): 14 s on 4 vCPUs (Intel Xeon).", "r²SCAN+rVV10 single point with band energies, 5 runs (10 atoms, 32 k-points): from 8 s (bands at 249 k-points) to 12 s (bands at 256 k-points) on 16 vCPUs, summing to 50 s.", "BoltzTraP2, band interpolation and Boltzmann transport (10 atoms, 4 bands, 698 irreducible k-points): 16 s on 4 vCPUs (AMD EPYC).", "Together these used 15 vCPU-minutes."]}}